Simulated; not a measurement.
{"formula": "C2H7CeO8S", "space_group": "P-1", "property": "relaxed structure and formation energy", "method": {"name": "r²SCAN+rVV10", "program": "dft", "known_error": "On molecular and organic crystals with hydrogen in our tests, none with a Hubbard U, it put 14 formation energies 0.1 eV per atom below their measured enthalpies, and made volumes 5% too small, on average."}, "notes": ["The hull is built from a list of measured and predicted phases of these elements, in the same method. Most of those were relaxed by a learned potential and then loosely by DFT, which in a few left the potential's cell as it was.", "The formation energy leaves out zero-point energy, which matters with so much hydrogen.", "The groups are judged by their atoms' distances, and leave out bonds to metals.", "A label such as H1 counts that element's sites, in the structure's order.", "The formation energy is relative to fcc Ce, H₂ molecules, graphite, O₂ molecules and orthorhombic S₈.", "Our list of phases has no other structure of this formula, so none was compared.", "r²SCAN leaves the 4f electron of trivalent Ce at the Fermi level, which can make an insulator a metal. A partly filled 4f shell has several states in r²SCAN, and a calculation can end in one that is up to 0.1 eV per atom above the lowest.", "r²SCAN+rVV10 can choose the wrong magnetic order, or give one to a crystal that really has none.", "The moment on Ce is the spin alone, without the orbital moment, which opposes the spin and is usually larger."], "caution": "Some of these results are doubtful; see the notes after them.", "structure": {"cell": {"a": 6.809, "b": 6.959, "c": 8.677, "alpha": 111.6, "beta": 89.48, "gamma": 107.33}, "sites": [["Ce", "2i", 0.1216, 0.3542, 0.1343], ["H", "2i", 0.0724, 0.9805, 0.7046], ["H", "2i", 0.1117, 0.1992, 0.43], ["H", "2i", 0.1803, 0.6927, 0.5103], ["H", "2i", 0.4042, 0.6893, 0.4542], ["H", "2i", 0.437, 0.958, 0.3378], ["H", "2i", 0.4211, 0.0571, 0.8339], ["H", "2i", 0.5001, 0.1769, 0.2633], ["C", "2i", 0.2643, 0.886, 0.1116], ["C", "2i", 0.4566, 0.0021, 0.2292], ["O", "2i", -0.0004, 0.1769, 0.3475], ["O", "2i", 0.1617, 0.5207, 0.7298], ["O", "2i", 0.1762, 0.6847, 0.0767], ["O", "2i", 0.1869, 0.9833, 0.0418], ["O", "2i", 0.2059, 0.2576, 0.8375], ["O", "2i", 0.2561, 0.635, 0.4175], ["O", "2i", 0.3168, 0.2504, 0.5709], ["O", "2i", 0.4966, 0.4553, 0.1739], ["S", "2i", 0.2972, 0.3945, 0.7407]], "relaxed_in": "r²SCAN+rVV10", "before_relaxation": {"source": "a measured one from the Crystallography Open Database", "space_group": "P-1", "cell": {"a": 6.842, "b": 6.998, "c": 8.789, "alpha": 110.45, "beta": 90.1, "gamma": 107.31}, "sites": [["Ce", "2i", 0.1229, 0.3514, 0.1328], ["H", "2i", 0.055, 0.95, 0.693], ["H", "2i", 0.088, 0.193, 0.413], ["H", "2i", 0.203, 0.659, 0.492], ["H", "2i", 0.391, 0.673, 0.45], ["H", "2i", 0.4264, 0.9709, 0.3325], ["H", "2i", 0.4341, 0.0475, 0.8146], ["H", "2i", 0.4856, 0.1556, 0.2571], ["C", "2i", 0.2619, 0.8836, 0.1117], ["C", "2i", 0.4512, 0.0007, 0.232], ["O", "2i", 0.0041, 0.1736, 0.3421], ["O", "2i", 0.1596, 0.5245, 0.7334], ["O", "2i", 0.1761, 0.6833, 0.0773], ["O", "2i", 0.1846, 0.9804, 0.0409], ["O", "2i", 0.2089, 0.2659, 0.8438], ["O", "2i", 0.2601, 0.6245, 0.4155], ["O", "2i", 0.311, 0.2561, 0.5793], ["O", "2i", 0.4976, 0.4519, 0.1751], ["S", "2i", 0.2956, 0.3996, 0.7451]]}}, "values": {"formation_energy_eV_per_atom": -1.448, "energy_above_hull_meV_per_atom": 34, "cohesive_energy_eV_per_atom": 4.71, "band_gap_eV": 1.01, "gap_is_direct": false, "least_direct_gap_eV": 1.03, "density_g_per_cm3": 3.03, "volume_Å3_per_atom": 9.54, "magnetic_order": "ferromagnetic", "kind_of_order_is_decided_in_this_method": false, "net_moment_μB_per_formula_unit": 1.0, "covalent_groups_of_non_metals_per_formula_unit": {"H2O": 2, "C2H3O2": 1, "SO4": 1}, "dimensions_of_bonding": 2, "is_polar": false, "nearest_neighbours_Å": {"H–O": 0.98, "H–C": 1.08, "C–O": 1.27, "O–S": 1.48, "Ce–O": 2.43}, "neighbours": {"Ce": "9 O at 2.43 to 2.63 Å", "H1, H3 and H4": "1 O at 0.98 Å, facing 1 O at 1.79 to 1.91 Å (O–H···O 156 to 168°)", "H2": "1 O at 0.99 Å, facing 1 O at 1.73 Å (O–H···O 177°)", "H5, H6 and H7": "1 C at 1.08 to 1.09 Å", "C1": "2 O at 1.27 Å (119° apart) and 1 C at 1.48 Å", "C2": "3 H (1 at 1.08 and 2 at 1.09 Å) and 1 C at 1.48 Å", "O1 and O6": "2 H at 0.98 to 0.99 Å (107 to 110° apart) and 1 Ce at 2.48 to 2.58 Å", "O2, O5 and O8": "1 S at 1.48 to 1.49 Å and 1 Ce at 2.43 to 2.52 Å", "O3 and O4": "1 C at 1.27 Å and 2 Ce at 2.45 to 2.63 Å", "O7": "1 S at 1.48 Å", "S": "4 O (3 at 1.48 and 1 at 1.49 Å)"}, "lowest_mixture_of_other_formulas": [{"formula": "H2O", "space_group": "R-3", "share_of_atoms": 0.553, "formation_energy_eV_per_atom": -1.067, "structure_is_from": "the Materials Project"}, {"formula": "Ce2(CO3)3", "space_group": "I2_13", "share_of_atoms": 0.368, "formation_energy_eV_per_atom": -2.42, "structure_is_by_analogy": true}, {"formula": "S", "share_of_atoms": 0.053}, {"formula": "C", "share_of_atoms": 0.026}], "energy_above_that_mixture_meV_per_atom": 34}, "measured": ["Measured at 100 K: a = 6.842 Å, b = 6.998 Å, c = 8.789 Å, α = 110.45°, β = 90.10° and γ = 107.31° (Ruser et al., Acta Crystallographica E, 2025; COD 1573680). The relaxed volume is 3.0% smaller. In the measured cell, the relaxed fractional coordinates put every atom but H within 0.09 Å of its measured place, and every H within 0.32 Å. A measured place of H is often rough, above all where it was found with X-rays, which hardly see H and put it too near the atom that it is bonded to.", "Measured: volume 9.84 Å³/atom (100 K, diffraction)."], "notes_on_the_results": {"notes": ["One compound that might be among its lowest competing phases, Ce₂(SO₄)₃·4H₂O (space group P2_1/c, with 116 atoms in its primitive cell), went uncalculated, so the energy above the hull may be too low.", "DFT reaches this structure both by itself and after a learned potential has taken the relaxation's first steps. No distortion of lower symmetry was looked for, except any that an order of spins or orbitals brings, so the crystal may be unstable against one.", "The strongest bonds, judged by their lengths, form layers, and the shortest contact between those is H–O at 1.73 Å. Between atoms other than H it is O–O at 2.72 Å.", "The relaxed crystal is itself among the listed phases, and the Materials Project or the COD lists a sample in its space group.", "The magnetic order is undecided, since the lowest states are too close to rank with confidence.", "The magnetic order is in doubt, since the runs that ranked the orders may have filled the orbitals differently.", "The band gap is indirect, from the zone-boundary point k = (0, 0, 0.5) to the zone-boundary point k = (0, 0.5, −0.5). Both edges of the gap belong to the majority spin. The least direct gap within one spin lies at the zone-boundary point k = (0, 0, 0.5). Here k is in the reciprocal axes of the conventional cell.", "Beside the open 4f shell of trivalent Ce, the gap in r²SCAN+rVV10 usually opens at the 4f levels, and one of this size was typically a third of HSE06's in our tests."]}, "run_times": {"relaxation_and_ground_state": ["The learned potential PET-MAD, first guess at the structure, which DFT may not use (38 atoms): 17 s on 4 vCPUs (Intel Xeon).", "r²SCAN+rVV10 single point, 25 runs: from 42 s (38 atoms, 18 k-points, spin-polarised, light settings) to 6.7 min (76 atoms, 12 k-points, spin-polarised, light settings) on 16 vCPUs (AMD EPYC), summing to 64 min.", "r²SCAN+rVV10 single point, 2 runs (76 atoms, 72 k-points, spin-polarised): 9.7 to 35 min each on 32 vCPUs (AMD EPYC).", "r²SCAN+rVV10 relaxation, with its SCF unconverged, 7 runs (spin-polarised): from 2.2 min (38 atoms, 18 k-points) to 14 min (76 atoms, 72 k-points) on 16 vCPUs (AMD EPYC), summing to 40 min.", "r²SCAN+rVV10 relaxation, 9 runs (spin-polarised): from 7.0 min (76 atoms, 18 k-points, 2 steps) to 41 min (76 atoms, 72 k-points, 2 steps) on 32 vCPUs (AMD EPYC), summing to 2.5 h.", "r²SCAN+rVV10 single point with band energies, 2 runs (38 atoms, 120 k-points, spin-polarised): 9.4 min (bands at 14 k-points) and 12 min (bands at 105 k-points) on 16 vCPUs (AMD EPYC).", "Together these used 136 vCPU-hours."]}}